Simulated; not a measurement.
{"formula": "TlTaS3", "space_group": "Pnma", "property": "point defect", "of": {"defect": "interstitial Ta"}, "method": {"name": "r²SCAN supercell at one k-point, searched from several starting structures in PBEsol, corrected for its size, and set against HSE06's band edges", "program": "VASP 6.6.1, with our DFT code for the band edges and the permittivity, and pydefect 0.10.1 for the correction"}, "notes": ["Charges from +5 to +1 were calculated, in a supercell of 60 atoms whose images lie 10.0 Å apart. There, at one mean-value k-point, away from Γ, VASP relaxed eleven defect structures with PBEsol, and then, with r²SCAN, the best at each charge that the defect held. A relaxation stops, often at its first step in the second functional, once it is predicted to gain under 4 meV more in the first or 8 meV in the second, and that gain is counted. One that runs out of steps may have up to 50 meV left. The size correction (after Kumagai and Oba) uses a static permittivity of 20 to over 200 by axis.", "Each charge's spin was chosen at a k-point that splits degenerate levels, and in PBEsol unless another came close there, so a higher one may be the true one. Only its likeliest places were calculated, so a lower one may have been missed. Only the nearest neighbours are listed, so longer bonds may be left out."], "caution": "The crystal's structure or ground state is in some doubt; see the notes after the results.", "values": {"host_band_gap_eV": 1.09, "stable_charges": [5, 4, 3, 2, 1, 0], "further_charges_may_be_stable": true, "transition_levels": [{"charges": "+5/+4", "above_valence_band_eV": 0.98, "below_conduction_band_eV": 0.11, "kind": "shallow donor"}, {"charges": "+4/+3", "above_valence_band_eV": 1.02, "below_conduction_band_eV": 0.07, "kind": "shallow donor"}, {"charges": "+3/+2", "above_valence_band_eV": 1.05, "below_conduction_band_eV": 0.04, "kind": "shallow donor"}, {"charges": "+2/+1", "above_valence_band_eV": 1.07, "below_conduction_band_eV": 0.02, "kind": "shallow donor"}, {"charges": "+1/0", "above_valence_band_eV": 1.09, "below_conduction_band_eV": 0.0, "kind": "shallow donor"}], "formation_energy_with_fermi_level_at_valence_band_top_eV": {"+5": -2.66, "+4": -1.68, "+3": -0.65, "+2": 0.4, "+1": 1.48, "0": 2.57}, "formation_energy_with_fermi_level_in_mid_gap_eV": 0.07, "growth_for_these_energies": {"favours_the_defect": "most", "chemical_potentials_from_elements_at_0_K_eV": {"Ta": -2.96}, "in_equilibrium_with": ["solid TlTa₃S₆ (structure by analogy)", "solid Tl₃TaS₄ (structure by analogy)"]}, "opposite_growth": {"chemical_potentials_from_elements_at_0_K_eV": {"Ta": -3.83}, "in_equilibrium_with": ["solid TlTaS₅ (structure by analogy)", "solid Tl₄Ta₂S₁₁ from the Materials Project"], "adds_to_formation_energy_eV": 0.86}}, "structure": {"cell": {"a": 9.34, "b": 3.519, "c": 14.456}, "sites": [["Tl", "4c", 0.0253, 0.25, 0.1726], ["Ta", "4c", 0.3389, 0.25, 0.9305], ["S", "4c", 0.2461, 0.25, 0.7875], ["S", "4c", 0.3082, 0.25, 0.5], ["S", "4c", 0.479, 0.25, 0.0982]], "relaxed_in": "r²SCAN", "starting_structure": "a measured one from the Crystallography Open Database"}, "ground_state": {"method": "r²SCAN", "program": "our DFT code", "energy_above_hull_meV_per_atom": 0, "magnetic_order": "none"}, "notes_on_the_results": {"notes": ["Aligned by the mean electrostatic potential, HSE06's valence-band top lies 0.21 eV below r²SCAN's, and its conduction-band bottom 0.16 eV above r²SCAN's, whose gap is 0.73 eV with the supercell's settings. These values leave out spin–orbit coupling, which hardly changes the ground state's gap. Unless it is said below, a deep level stays put while those edges move, so its depth changes by that edge's shift.", "The level (+5/+4) is shallow: no deeper state of its electron was found by a search that began in PBEsol, and a hydrogen-like model with a calculated band mass of 0.73 free-electron masses binds it by roughly 0.11 eV. The level (+4/+3) is shallow: no deeper state of its electron was found by a search that began in PBEsol, and a hydrogen-like model with a calculated band mass of 0.73 free-electron masses binds it by roughly 0.07 eV. The level (+3/+2) is shallow: no deeper state of its electron was found by a search that began in PBEsol, and a hydrogen-like model with a calculated band mass of 0.73 free-electron masses binds it by roughly 0.039 eV. The level (+2/+1) is shallow: no deeper state of its electron was found by a search that began in PBEsol, and a hydrogen-like model with a calculated band mass of 0.73 free-electron masses binds it by roughly 0.018 eV. The level (+1/0) is shallow: no supercell had that charge, and a hydrogen-like model with a calculated band mass of 0.73 free-electron masses binds it by under 0.01 eV.", "At a charge of +5, it has 5 S at 2.28 to 2.73 Å, and one Tl atom has moved 0.7 Å away from it.", "From its element at 0 K, whatever else that would form, it costs 2.96 eV less.", "Where Ta has a partly filled d or f shell, its levels are less sure, since r²SCAN misplaces such a shell. No run was made at a charge of 0, so a deeper state there isn't ruled out. No run was made at a negative charge, since the search stops where PBEsol shows no level of the defect's own for more electrons, so such a state isn't ruled out. At a charge of +5 the correction for the cell's size is −0.1 eV. It takes the charge as a point, and hasn't been tested here at so high a charge, so what rests on that state is less sure than usual.", "With the Fermi level less than 0.53 eV above the valence-band top its energy is below zero, so it would form until it had pushed the Fermi level back.", "The remaining notes are on the crystal's structure and ground state.", "Without spin–orbit coupling, a narrow gap in r²SCAN of a compound of Sb, Te, Hg or Tl can be too wide as well as too narrow."], "on_the_method": {"known_error": "This sort of defect wasn't checked systematically, but donors' levels deeper than 0.1 eV were 0.4 eV from measured ones on average, and anion vacancies' 0.6 eV; formation energies were 0.5 eV off for Schottky and Frenkel pairs, nearly all in halides, and a like calculation of neutral oxygen vacancies was 0.8 eV off."}}, "run_times": {"this_property": ["Our DFT code, r²SCAN single point (20 atoms, 20 k-points): 9 s on 4 vCPUs (AMD EPYC).", "Our DFT code, r²SCAN single point (20 atoms, 84 k-points): 19 s on 4 vCPUs (AMD EPYC).", "Our DFT code, HSE06 single point with band energies (20 atoms, 32 k-points, bands at 3 k-points): 2.1 min on 32 vCPUs (AMD EPYC).", "Our DFT code, HSE06 single point (20 atoms, 32 k-points): 93 s on 32 vCPUs (AMD EPYC).", "Our DFT code, r²SCAN single point with band energies (20 atoms, 48 k-points, bands at 4 k-points): 17 s on 4 vCPUs (AMD EPYC).", "Our DFT code, r²SCAN DFPT Γ-point phonons, permittivity and Born charges with their ground state (20 atoms, 84 k-points, 384-point k-mesh for the density and further k-points of its own for the field's response): 4.6 min on 16 vCPUs (AMD EPYC).", "Our DFT code, r²SCAN DFPT Γ-point phonons with their ground state (20 atoms, 330 k-points): 4.2 min on 16 vCPUs (AMD EPYC).", "pydefect, finite-size charge corrections, 15 runs: 2 to 4 s each on 4 vCPUs, summing to 52 s.", "Its runs, timed or not, include those on the perfect crystal, and any on an element, but not those behind its hull of competing phases."]}}